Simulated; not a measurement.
{"formula": "KCeFeSe3", "space_group": "Cmcm", "property": "magnetic ground state among collinear orders", "method": {"name": "r²SCAN+rVV10", "program": "dft", "known_error": "On compounds of Ce, Yb and the actinides in our tests, it told rightly whether a magnet has a net moment or is an antiferromagnet in 29 of 41, and gave moments to 30 of 43 that have no magnetic order. Its competing phases and elements may have used any of our builds. Put on one zero, their energies agreed within 0.13 meV per atom in nine of ten, but about one magnetic run in fifty ended in another state."}, "notes": ["The moments are spins alone, and a site's is that within a sphere whose radius is about 0.4 of its atom's shortest bond.", "A label such as Se1 counts that element's sites, in the structure's order.", "r²SCAN leaves the 4f electron of trivalent Ce at the Fermi level, which can make an insulator a metal. A partly filled 4f shell has several states in r²SCAN, and a calculation can end in one that is up to 0.1 eV per atom above the lowest.", "Plain r²SCAN's moments in the antiferromagnetic metals that we tested were about right where the measured ones are large, but 1 to 2 μB too high where those are about 2 μB or less. Plain r²SCAN also gives moments, small or large, to many metals that have no magnetic order.", "The moment on Ce is the spin alone, without the orbital moment, which opposes the spin and is usually larger.", "r²SCAN puts the magnetic metals Cr, Fe and Co too low in energy beside many of their compounds, so this crystal's energy above the hull may be too high."], "caution": "Some of these results are doubtful; see the notes after them.", "structure": {"cell": {"a": 4.215, "b": 14.408, "c": 11.052}, "sites": [["K", "4c", 0, 0.254, 0.25], ["Ce", "4a", 0, 0, 0], ["Fe", "4c", 0, 0.5294, 0.25], ["Se", "4c", 0, 0.9315, 0.25], ["Se", "8f", 0, 0.3698, 0.573]], "relaxed_in": "r²SCAN+rVV10", "starting_structure": "a calculated one from the Alexandria database"}, "values": {"magnetic_order": "antiferromagnetic", "kind_of_order_is_decided_in_this_method": false, "net_moment_μB_per_formula_unit": 0.0, "site_moments_μB": {"Ce": [0.85, -0.85], "Fe": [3.3, -3.3], "Se1": [0.08, -0.08], "Se2": [0.07, -0.07]}, "list_of_orders": [{"order": "the ground state's order (spins opposed in none of the Fe–Fe pairs at 4.23 Å, none at 5.63 Å, all at 7.49 Å and all of the Ce–Fe pairs at 3.52 Å)", "energy_meV_per_magnetic_atom": -25}, {"order": "Ce opposed to Fe (spins opposed in none of the Fe–Fe pairs at 4.23 Å, none at 5.63 Å, none at 7.49 Å and all of the Ce–Fe pairs at 3.52 Å)", "energy_meV_per_magnetic_atom": -25}, {"order": "spins opposed in all of the Fe–Fe pairs at 4.23 Å, none at 5.63 Å, half at 7.49 Å and half of the Ce–Fe pairs at 3.52 Å", "energy_meV_per_magnetic_atom": -17.1}, {"order": "parallel spins", "energy_meV_per_magnetic_atom": 0}]}, "ground_state": {"method": "r²SCAN+rVV10", "program": "dft", "energy_above_hull_meV_per_atom": 55}, "notes_on_the_results": {"notes": ["By their coarse meshes of k-points, the list's energies can be several meV off.", "The magnetic order is undecided, since the lowest states are too close to rank with confidence. One of them has a net moment of 3.0 μB per formula unit, and the values are for another. Fe spins are parallel out to 7.00 Å, and opposed in all of the Fe–Fe pairs at 7.51 Å and in none at 8.43 Å. Ce spins are parallel out to 6.95 Å, and opposed in all of the Ce–Ce pairs at 7.51 Å and in none at 8.43 Å. The spins form alternating (012) layers, 2.6 Å apart.", "This is the lowest state found from 12 collinear starts. The list's distances and energies, per Ce or Fe atom, are from rougher runs with fewer k-points, on the structure relaxed from parallel spins. With the two compared states relaxed and with the full k-points, this state lies 26 meV per Ce or Fe atom below parallel spins. The list leaves out further states, from −16.4 up.", "The ground state's bands, in r²SCAN+rVV10, touch or overlap only slightly, and that functional can close a real gap."]}}